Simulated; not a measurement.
{"material": "amorphous SiO₂/largely crystalline HfO₂ with an oxide layer of Mg, at 3.6×10¹⁴ cations/cm²", "family": "thinner and thicker dipole layers between amorphous silica and largely crystalline hafnia", "design": {"dopant": "Mg", "codopant": null, "share": 50, "cations": 4}, "added_cations_1e14_per_cm2": {"Mg": 3.63}, "method": "Learned potentials made this structure. NEP89 quenched the two films, and PET-MAD relaxed them, and then, with every mass set to 25 u, melted the middle of the stack at 5000 K, held it at 3200 K for 4.5 ps, cooled it to 1400 K in 9 ps and then to 100 K, and relaxed it. r²SCAN at 500 eV (PAW, Γ point, dipole correction) then relaxed it for up to 12 steps, towards 0.12 eV/Å. Atoms tagged 0 stayed where the potentials put them, and those tagged 2 moved as one body. The undoped stacks' and crystalline oxides' values were calculated beforehand in the DFT code, with the same PAW files. A threshold shift is the vacuum step of a blank, which is the same stack with a layer of HfO₂, less this stack's. The blank's layer has as many cations as this one. What HSE06 adds to the blank is taken from a blank with eight. No cell was tested for whether bonds still join the silica to the hafnia.", "check_against_measurements": "At this dose the method failed its check. With La, Al and Y, mean shifts from the blank were 0.165 V off, where predicting no shift gives 0.166, though the three came out in the measured order. From the stack with no layer, which wasn't the check's zero, they were 0.05 V off. The measured values were interpolated or scaled from other doses, and the other elements and quantities are unchecked at this one. Measured with Mg alone, in other stacks: −0.2 V (Ritzenthaler et al., ICICDT 2015) and −0.5 V (Sato et al., VLSI Symposium 2008), both at unknown doses.", "limits": "There is no silicon channel, gate metal or fixed charge, and the layer was put at the interface by hand. The potentials have no explicit long-range electrostatics. PET-MAD's energies favour large dipoles more than r²SCAN's do, so it probably exaggerates differences between layers. The slab's free faces can set its gap. The melt's height is fixed by an assumed volume for each oxide, which the added thickness mostly repeats.", "note": "This is one small glass. Its step scatters from glass to glass by 0.6 to 1.2 V, depending on the layer, so only the mean of many is a prediction. A state's shares are as the DFT code divides it among the atoms, and another division would give other shares.", "zero_of_the_shifts": "The blank only adds HfO₂ to HfO₂, which should shift nothing, yet its vacuum step lies 0.21 ± 0.05 V from that of the stack with no layer, for an unknown cause. So the zero of these shifts is unsure by about that much, and those from the blank were mostly more negative than the measured ones.", "threshold_shift_of_all_cells_V": {"mean": -0.235, "standard_error": 0.078, "cells": 127, "mean_from_the_stack_with_no_layer": -0.021}, "r2SCAN": {"vacuum_step_hafnia_less_silica_eV": -0.666, "slab_gap_eV": 3.769, "highest_filled_state_shares": {"O": 0.95, "Si": 0.03, "Hf": 0.0, "Mg": 0.01}, "lowest_empty_state_shares": {"O": 0.58, "Si": 0.28, "Hf": 0.11, "Mg": 0.02}, "threshold_shift_V": -0.972, "largest_force_left_eV_per_angstrom": 0.105, "dopants": {"Mg": {"effective_coordination_number": 4.23, "oxygen_bond_angstrom": 2.03, "share_of_its_oxygens_on_Si": 0.56, "share_of_its_oxygens_on_Hf": 0.75}}, "Si_O_Si_bridges": 42, "oxygens_on_one_Si": 11, "O_O_bonds": 0}, "HSE06_on_that_structure": {"vacuum_step_hafnia_less_silica_eV": -0.747, "slab_gap_eV": 4.886}, "structure_from_the_learned_potentials": {"cell_angstrom": [10.5, 10.5, 27.0], "elements": "O O Si O Si O Si O O O O Si O Si O O Si O O O O O O Si O O O O Si O O O Si Si Si O O Si O O Si O Si O O Si Si O O Si O Si Si O Si Si O O O O O O O O O O O Si O O Si Si O O Hf Hf O O O Hf Hf O O O O Hf Hf O Hf O Hf Hf O O O O O O O Hf Hf O O O O O O O O O Hf Hf O O O Hf Hf O O Hf O Hf O O O O Hf O Hf Hf O Hf Hf O O O O O Hf O Hf O O O Mg Mg O Mg Mg O O O", "tags": "00001100111011010101000000110000100001011011001110101111010001100100101011122122111212212221211121221111211112211212122221222111222112221212122111111111", "positions_angstrom": [[2.664, 7.051, 7.331], [5.564, 3.476, 7.803], [6.219, 0.589, 6.832], [2.446, 10.055, 8.742], [4.462, 4.214, 11.725], [5.896, 0.872, 10.341], [6.163, 3.412, 6.302], [1.375, 8.033, 5.298], [7.314, 7.986, 13.744], [6.923, 6.76, 9.926], [9.935, 9.943, 12.888], [8.824, 4.387, 7.12], [5.519, 5.442, 11.527], [0.943, 2.568, 13.893], [7.292, 1.156, 7.945], [0.677, 5.335, 11.067], [5.41, 6.345, 5.809], [4.24, 6.996, 9.708], [6.736, 7.254, 5.499], [10.413, 9.815, 10.086], [0.376, 8.959, 7.55], [8.032, 5.595, 7.8], [9.531, 3.603, 8.36], [0.558, 3.048, 8.382], [3.46, 4.846, 8.381], [6.916, 9.828, 6.098], [1.438, 2.852, 12.378], [7.489, 2.965, 10.121], [0.179, 8.973, 5.951], [4.008, 6.889, 5.114], [3.392, 2.081, 8.403], [5.607, 4.732, 5.485], [0.731, 3.691, 11.174], [7.649, 8.38, 6.29], [3.836, 6.4, 8.258], [9.908, 4.815, 5.979], [5.872, 1.86, 5.835], [9.613, 9.278, 11.436], [5.21, 6.528, 7.407], [1.376, 7.717, 9.737], [8.212, 3.19, 11.638], [7.77, 8.082, 7.9], [5.524, 6.826, 10.723], [9.53, 6.713, 9.465], [9.162, 8.438, 5.652], [3.307, 0.58, 7.78], [8.058, 6.808, 8.833], [9.744, 3.093, 11.178], [8.067, 4.594, 12.417], [0.934, 4.253, 5.874], [3.157, 4.866, 12.353], [4.21, 3.451, 8.666], [6.858, 1.673, 9.44], [6.004, 10.243, 13.206], [1.06, 9.171, 9.02], [6.678, 8.954, 12.536], [0.987, 2.714, 5.252], [4.491, 3.438, 10.261], [1.383, 4.032, 7.403], [1.86, 5.415, 5.241], [4.829, 0.07, 7.528], [1.315, 3.101, 9.787], [7.964, 9.236, 11.445], [2.594, 0.757, 6.325], [7.766, 3.491, 6.32], [7.726, 1.974, 12.579], [0.278, 0.039, 5.445], [2.464, 6.873, 5.711], [5.572, 8.097, 11.711], [0.528, 1.597, 7.634], [0.25, 6.8, 10.519], [1.073, 1.298, 6.104], [10.008, 1.783, 16.361], [1.948, 1.975, 17.218], [8.756, 5.5, 17.723], [2.53, 8.734, 21.465], [1.06, 8.737, 20.071], [8.084, 10.158, 14.997], [9.03, 8.745, 19.864], [2.532, 1.732, 21.464], [9.16, 8.771, 17.739], [10.386, 10.429, 18.212], [2.972, 7.188, 16.938], [1.384, 10.485, 21.885], [1.129, 1.073, 14.496], [2.531, 5.23, 21.462], [10.448, 3.483, 20.349], [2.794, 10.142, 17.048], [7.785, 5.235, 21.449], [3.829, 6.983, 21.835], [5.194, 6.984, 20.359], [3.809, 1.528, 17.738], [3.828, 10.483, 21.84], [7.448, 2.06, 15.868], [7.769, 10.483, 17.639], [9.879, 3.093, 14.041], [9.031, 1.734, 19.867], [5.0, 1.674, 16.099], [1.063, 5.233, 20.066], [5.192, 10.484, 20.362], [0.805, 3.597, 16.686], [1.806, 3.587, 14.848], [9.766, 4.873, 16.156], [10.09, 7.004, 18.269], [3.776, 8.738, 19.879], [9.601, 6.694, 14.213], [7.51, 3.752, 17.801], [4.82, 3.419, 18.098], [7.129, 5.109, 15.372], [6.306, 8.735, 20.066], [5.195, 3.483, 20.358], [0.975, 0.282, 16.413], [10.031, 3.485, 18.306], [6.308, 1.732, 20.072], [10.177, 7.748, 11.714], [10.45, 6.984, 20.348], [4.111, 8.617, 17.61], [9.081, 6.987, 21.817], [6.638, 10.482, 21.884], [7.783, 8.736, 21.451], [9.034, 5.236, 19.864], [3.732, 5.486, 17.617], [1.384, 3.484, 21.886], [9.08, 10.487, 21.827], [3.78, 1.731, 19.878], [7.932, 7.271, 16.971], [9.271, 8.641, 14.274], [1.98, 4.692, 17.676], [7.786, 1.733, 21.455], [10.446, 10.487, 20.352], [3.828, 3.48, 21.835], [6.457, 0.081, 16.086], [8.64, 1.944, 17.753], [6.308, 5.235, 20.064], [6.639, 3.488, 21.88], [1.387, 6.982, 21.88], [5.125, 6.915, 18.281], [9.079, 3.486, 21.82], [8.807, 4.949, 14.243], [3.78, 5.23, 19.878], [6.068, 3.529, 16.359], [1.062, 1.735, 20.07], [6.64, 6.986, 21.878], [5.082, 0.002, 18.217], [3.536, 4.183, 14.123], [5.816, 1.422, 12.284], [10.311, 9.05, 16.001], [6.579, 7.154, 15.489], [8.663, 1.455, 14.272], [5.525, 8.776, 16.124], [4.472, 4.75, 15.833], [4.927, 3.111, 12.863]]}, "structure_after_r2SCAN": {"cell_angstrom": [10.5, 10.5, 27.0], "elements": "O O Si O Si O Si O O O O Si O Si O O Si O O O O O O Si O O O O Si O O O Si Si Si O O Si O O Si O Si O O Si Si O O Si O Si Si O Si Si O O O O O O O O O O O Si O O Si Si O O Hf Hf O O O Hf Hf O O O O Hf Hf O Hf O Hf Hf O O O O O O O Hf Hf O O O O O O O O O Hf Hf O O O Hf Hf O O Hf O Hf O O O O Hf O Hf Hf O Hf Hf O O O O O Hf O Hf O O O Mg Mg O Mg Mg O O O", "tags": "00001100111011010101000000110000100001011011001110101111010001100100101011122122111212212221211121221111211112211212122221222111222112221212122111111111", "positions_angstrom": [[2.664, 7.051, 7.331], [5.564, 3.476, 7.803], [6.219, 0.589, 6.832], [2.446, 10.055, 8.742], [4.598, 4.239, 11.668], [5.947, 0.823, 10.384], [6.163, 3.412, 6.302], [1.375, 8.033, 5.298], [7.518, 7.896, 13.586], [6.978, 6.859, 9.938], [10.066, 10.091, 12.754], [8.824, 4.387, 7.12], [5.632, 5.482, 11.467], [1.238, 2.483, 13.697], [7.292, 1.156, 7.945], [0.683, 5.366, 11.098], [5.41, 6.345, 5.809], [4.27, 7.019, 9.701], [6.736, 7.254, 5.499], [10.419, 9.883, 9.988], [0.376, 8.959, 7.55], [8.032, 5.595, 7.8], [9.531, 3.603, 8.36], [0.558, 3.048, 8.382], [3.46, 4.846, 8.381], [6.916, 9.828, 6.098], [1.663, 2.833, 12.184], [7.566, 2.905, 10.089], [0.179, 8.973, 5.951], [4.008, 6.889, 5.114], [3.392, 2.081, 8.403], [5.607, 4.732, 5.485], [0.825, 3.711, 11.114], [7.649, 8.38, 6.29], [3.836, 6.4, 8.258], [9.908, 4.815, 5.979], [5.872, 1.86, 5.835], [9.647, 9.415, 11.349], [5.21, 6.528, 7.407], [1.378, 7.748, 9.758], [8.352, 3.116, 11.566], [7.77, 8.082, 7.9], [5.569, 6.891, 10.712], [9.557, 6.715, 9.46], [9.162, 8.438, 5.652], [3.307, 0.58, 7.78], [8.085, 6.815, 8.826], [9.878, 3.009, 11.076], [8.214, 4.53, 12.302], [0.934, 4.253, 5.874], [3.301, 4.901, 12.295], [4.21, 3.451, 8.666], [6.896, 1.614, 9.461], [6.187, 10.228, 13.348], [1.071, 9.181, 8.997], [6.803, 8.951, 12.532], [0.987, 2.714, 5.252], [4.575, 3.436, 10.233], [1.383, 4.032, 7.403], [1.86, 5.415, 5.241], [4.829, 0.07, 7.528], [1.409, 3.19, 9.714], [8.006, 9.36, 11.403], [2.594, 0.757, 6.325], [7.766, 3.491, 6.32], [7.901, 1.893, 12.51], [0.278, 0.039, 5.445], [2.464, 6.873, 5.711], [5.627, 8.169, 11.714], [0.528, 1.597, 7.634], [0.249, 6.832, 10.538], [1.073, 1.298, 6.104], [10.263, 1.649, 16.048], [2.194, 1.835, 16.988], [9.02, 5.415, 17.452], [2.818, 8.659, 21.176], [1.348, 8.662, 19.782], [8.385, 9.999, 14.79], [9.319, 8.67, 19.575], [2.82, 1.657, 21.175], [9.413, 8.698, 17.448], [10.655, 10.353, 17.921], [3.203, 7.105, 16.752], [1.673, 10.41, 21.597], [1.458, 0.976, 14.237], [2.819, 5.155, 21.173], [10.736, 3.408, 20.06], [3.094, 10.054, 16.732], [8.073, 5.16, 21.16], [4.117, 6.908, 21.546], [5.482, 6.909, 20.07], [4.082, 1.441, 17.448], [4.116, 10.408, 21.551], [7.709, 1.94, 15.609], [8.023, 10.367, 17.323], [10.173, 3.008, 13.83], [9.319, 1.659, 19.578], [5.232, 1.622, 15.785], [1.351, 5.158, 19.777], [5.48, 10.409, 20.073], [1.094, 3.483, 16.488], [2.095, 3.48, 14.663], [10.097, 4.798, 15.932], [10.349, 6.919, 17.988], [4.065, 8.663, 19.59], [9.854, 6.574, 13.979], [7.799, 3.62, 17.559], [5.111, 3.328, 17.826], [7.464, 5.03, 15.246], [6.594, 8.66, 19.777], [5.483, 3.408, 20.07], [1.262, 0.162, 16.138], [10.3, 3.363, 18.034], [6.597, 1.657, 19.783], [10.161, 7.857, 11.689], [10.738, 6.91, 20.059], [4.373, 8.544, 17.348], [9.37, 6.912, 21.528], [6.926, 10.407, 21.595], [8.072, 8.661, 21.162], [9.322, 5.161, 19.575], [4.02, 5.425, 17.388], [1.672, 3.409, 21.597], [9.368, 10.412, 21.538], [4.069, 1.656, 19.589], [8.199, 7.201, 16.716], [9.542, 8.522, 14.015], [2.311, 4.542, 17.438], [8.074, 1.658, 21.166], [10.734, 10.412, 20.063], [4.117, 3.405, 21.546], [6.666, -0.023, 15.692], [8.906, 1.788, 17.468], [6.597, 5.16, 19.776], [6.927, 3.413, 21.591], [1.675, 6.907, 21.591], [5.436, 6.849, 17.991], [9.367, 3.411, 21.531], [9.1, 4.838, 14.084], [4.068, 5.155, 19.59], [6.36, 3.432, 16.13], [1.35, 1.66, 19.781], [6.928, 6.911, 21.59], [5.346, -0.068, 17.931], [3.77, 4.221, 14.043], [5.965, 1.415, 12.332], [10.604, 8.935, 15.707], [6.79, 7.023, 15.327], [9.041, 1.293, 14.088], [5.759, 8.674, 15.856], [4.824, 4.774, 15.62], [5.113, 3.151, 12.795]]}, "run_times": ["melt and quench of 2 cells with the learned potential PET-MAD, 64 runs (152 atoms): 2,771 to 5,399 s each on 4 vCPUs (AMD EPYC, Intel Xeon).", "r²SCAN relaxation, 128 runs (152 atoms): 72 to 537 s each on 16 vCPUs (AMD EPYC, Intel Xeon).", "HSE06 single point, 4 runs (152 atoms): 340 to 747 s each on 16 vCPUs (AMD EPYC, Intel Xeon)."]}